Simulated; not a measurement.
{"stack_from_the_bottom_up": "W(110) | about 7.5 F atoms per nm² | Cu(111)", "subject": "The electrical resistance and the adhesion of a join that holds foreign atoms, such as an etch, a precursor or the air leaves, as at the floor of a via in a chip's wiring.", "series": ["W(110) | about 7.5 F atoms per nm² | another conductor (what changes is that conductor, and with it the match of the lattices)", "Cu(111) | about 7.5 F atoms per nm² | another conductor (what changes is that conductor, and with it the match of the lattices)", "About 7.5 foreign atoms per nm² between W(110) and Cu(111) (what changes is their element)"], "method": {"structure": "Plane-wave PAW r²SCAN in our DFT code, at 0 K, with a smooth cutoff centred on 570 eV and no spin–orbit coupling. The slab has 158 atoms and 100 Å², with vacuum beyond it and a dipole correction. Its crystals share one plane lattice, at which each bulk was relaxed along the normal. Each lead's outer planes keep that bulk's spacing, and the upper ones move as one block. The rest was relaxed with 10 k-points in the plane and 0.2 eV of Gaussian smearing, without spin.", "search": "The learned potentials PET-MAD-XS and PET-MAD proposed forms, in 2,700 relaxations and short anneals. Those varied each crystal's translation and twin, the foreign atoms' places, and the number of each lead's atoms at its face (by whole formula units), which come from or go to its bulk. The first, independent searches ended 0.00, 0.03, 0.05 and 0.07 J/m² over PET-MAD's lowest, and others went on from their forms, so a lower one may well exist. r²SCAN relaxed 12 forms, and the lowest that kept both leads' crystals whole is given, whose start PET-MAD had put 0.03 J/m² over its own. The faces, their orientation and the repeat were chosen, and the foreign atoms were kept at the join and from forming a gas's molecules, so their loss wasn't tried.", "resistance": "Landauer transmission at zero bias between two semi-infinite perfect crystals, from plane-wave PAW DFT in our DFT code, in r²SCAN, PBEsol, LAK (the meta-GGA of Lebeda, Aschebrock and Kümmel) and PBEsol+SOC (with spin–orbit coupling), all on one structure. The junction's potential comes from a slab of 318 atoms, with about 15 Å or more of each crystal, k-points that span 38 Å or more, a Gaussian smearing of 0.1 eV and no search for lower electronic states. Each crystal's potential comes from a bulk run of its own. The plane waves fade out smoothly around 570 eV in r²SCAN, 510 eV in PBEsol, 570 eV in LAK and 510 eV in PBEsol+SOC. The conductance per area, G, is averaged over the electrons' energies at 300 K, with the atoms at rest, and is summed over 62 inequivalent k-points in r²SCAN, on a fixed mesh of 12×10. With G₁ and G₂ the perfect crystals' ballistic conductances, the specific resistance is 1/G − (1/G₁ + 1/G₂)/2, a formula that takes the arriving electrons' directions to be randomised. 1 fΩ m² is 10⁻¹⁵ Ω m².", "adhesion": "The work of separation is the least that was found for a cut at the join, with the foreign atoms free to take any place on either face, so a fast crack may need more. The leads' atoms only relax after each such move, though that can rebuild a face. None comes from or goes to the bulk on parting, so the faces keep any vacancies of the join. The potentials relaxed 759 partings, and r²SCAN their best 6. Those came from two independent searches, whose works differed by 0.03 J/m² (1.4%). They tried other places for the foreign atoms only in cuts that ran among them or within about a plane of the nearest, though then from any depth, and only relaxed the other cuts. Each half keeps the stack's plane lattice, and was shaken and relaxed by r²SCAN, with no other search for reconstructions. The energies are single points with 18 k-points and 0.15 eV of smearing, extrapolated to none, each with a search for lower electronic states, which tries other magnetic orders in r²SCAN only. PBEsol and RPBE use r²SCAN's structures, scaled evenly to their own mean volume of the two leads."}, "checks_and_errors": {"resistance": "This method missed its lab check. On sharp joins of 27 pairs of elemental metals, the main method differed from the resistances measured in cold, mostly sputtered multilayers by a factor of 1.8 on average, with 16 too high, and several off by over threefold. A magnet counted by a quarter of the sum of its two spins' resistances. Without the 4 pairs that mix most in those samples the mean factor was 1.6. Where two pairs' measurements differ by over 75%, it ordered them rightly 83% of the time. Through a layer of h-BN it was many orders of magnitude under the one measurement, whose transferred sheet may not have been in clean contact. We found no usable measurement for a conducting liner, a residue or a compound's join. As a second code, SIESTA with TBtrans repeated 88 of our smaller junctions in PBEsol, on the same structures and by the same formula. Of those, 53 had a liner or residue, and 81 were drawn at random. It gave no result on 2 more. It hadn't finished 2 more. Our DFT code's whole resistance differed from SIESTA's by a median 1.9%, and by at most 17%.", "adhesion": "Works of adhesion missed our lab check, on 12 similar pairs, nearly all with Cu. Clean cells at 0 K differed from the measurements, most of which were made hot, by 99% of their size on average (10 too high).", "our_tests_of_these_stacks": "In 12 stacks, longer leads with refined k-points moved the resistance by under 4%, but by 9% through graphene. In eight, denser k-points moved the work by under 1%. The structure is far less sure. Nearly tied forms have differed twofold in resistance. In ten such joins a repeat of 1.6 to 2 times the area, with nearly the same amount, changed the resistance by a median 11% and by up to 33%. It changed the work by a median 11% and by up to 43%, except that the weakest join's doubled. Those changes include any misses of the searches. In 12 drawn at random, a search of twice the effort from another seed ended over 0.01 J/m² lower twice and higher twice, by up to 0.09 J/m² (about 4% of a typical work). ", "limits": "A join with foreign atoms is in the lowest form that was found with the conductors' faces free to rearrange, and not as a process would leave it. Leads of one conductor are aligned or twinned, so their clean join has no ordinary grain boundary and little or no resistance, whereas two conductors' has its own. The repeat is too small for wide islands. Semilocal functionals can make an oxide or a halide conduct too well."}, "layers_in_r²SCAN": {"lower W": {"crystal": "bcc", "surface_cells": 14, "principal_strains_in_the_plane_percent": [1.3, -1.1], "strain_along_the_normal_percent": 0.0}, "F": {"atoms": {"F": 7}, "atoms_per_nm2": 7.0, "range_of_their_heights_A": 1.8}, "upper Cu": {"crystal": "fcc", "surface_cells": 18, "principal_strains_in_the_plane_percent": [1.2, -1.3], "strain_along_the_normal_percent": 0.0, "least_angle_between_its_closest_rows_and_those_of_the_crystal_below_deg": 6}, "atoms_added_to_the_lower_and_the_upper_lead's_perfect_face": [-1, -8]}, "resistance": {"by_method": {"r²SCAN": {"specific_resistance_fOhm_m2": 2.19, "conductance_per_fOhm_m2": 0.3066, "perfect_crystal's_ballistic_conductance_per_fOhm_m2": {"lower W": 0.806, "upper Cu": 1.12}, "percent_of_channels_reflected": {"lower W": 61.9, "upper Cu": 72.5}, "percent_that_must_reflect_for_want_of_a_channel_at_the_same_wavevector_of_this_cell": {"lower W": 4.0, "upper Cu": 31.0}, "change_in_the_resistance_on_every_other_k_point_percent": 1.1}, "PBEsol": {"specific_resistance_fOhm_m2": 2.02, "conductance_per_fOhm_m2": 0.3296, "perfect_crystal's_ballistic_conductance_per_fOhm_m2": {"lower W": 0.883, "upper Cu": 1.12}, "percent_of_channels_reflected": {"lower W": 62.7, "upper Cu": 70.5}, "percent_that_must_reflect_for_want_of_a_channel_at_the_same_wavevector_of_this_cell": {"lower W": 6.0, "upper Cu": 25.0}, "change_in_the_resistance_on_every_other_k_point_percent": 1.6}, "LAK": {"specific_resistance_fOhm_m2": 2.39, "conductance_per_fOhm_m2": 0.2816, "perfect_crystal's_ballistic_conductance_per_fOhm_m2": {"lower W": 0.7, "upper Cu": 1.12}, "percent_of_channels_reflected": {"lower W": 59.8, "upper Cu": 74.8}, "percent_that_must_reflect_for_want_of_a_channel_at_the_same_wavevector_of_this_cell": {"lower W": 1.0, "upper Cu": 38.0}, "change_in_the_resistance_on_every_other_k_point_percent": 0.8}, "PBEsol+SOC": {"specific_resistance_fOhm_m2": 2.24, "conductance_per_fOhm_m2": 0.2976, "perfect_crystal's_ballistic_conductance_per_fOhm_m2": {"lower W": 0.75, "upper Cu": 1.12}, "percent_of_channels_reflected": {"lower W": 60.3, "upper Cu": 73.3}, "percent_that_must_reflect_for_want_of_a_channel_at_the_same_wavevector_of_this_cell": {"lower W": 3.0, "upper Cu": 35.0}, "change_in_the_resistance_on_every_other_k_point_percent": -0.4}}, "range_across_methods_as_percent_of_their_mean": 16.7, "what_it_adds_to_a_via_of_10_by_10_nm_in_r²SCAN_ohm": 21.9}, "adhesion": {"the weakest cut": {"work_of_separation_J_m2": {"r²SCAN": 1.89, "PBEsol": 1.92, "RPBE": 1.11}, "F_atoms_on_each_half": {"lower": 7, "upper": 0}, "outer_layers_of_each_relaxed_half_ending_at_its_face": {"lower": "13 W / 2 F / 10 Cu + 2 F / 3 F", "upper": "18 Cu / 18 Cu / 18 Cu"}, "work_functions_of_the_parted_faces_in_r²SCAN_eV": {"lower half": 5.47, "upper half": 4.85}}}, "other_low_forms": [{"r²SCAN_energy_over_the_given_form_J_m2": 0.022, "r²SCAN_specific_resistance_fOhm_m2": 2.27}, {"r²SCAN_energy_over_the_given_form_J_m2": 0.03, "atoms_added_to_the_lower_and_the_upper_lead's_perfect_face": [0, -9], "r²SCAN_specific_resistance_fOhm_m2": 2.82}], "with_copper_for_comparison": {"Cu(111) | about 7.5 F atoms per nm² | Cu(111)": {"specific_resistance_fOhm_m2": {"r²SCAN": 1.11, "PBEsol": 1.05, "LAK": 1.14}, "work_of_separation_J_m2": {"r²SCAN": 1.47, "PBEsol": 1.47, "RPBE": 0.62}, "notes": ["On parting, 1 Cu of the leads moved by over 1 Å (up to 2.7), and the work includes whatever that rebuilding gains."]}}, "bonds_and_charges_in_r²SCAN": {"F": {"its_atoms": {"F": {"atoms": 7, "mean_bader_charge_e": -0.71}}, "their_neighbours": {"F-F": {"shortest_A": 2.44}, "F-Cu": {"shortest_A": 1.98, "within_2.27_A": {"for_each_atom": 0.4, "mean_A": 1.99}}, "F-W": {"shortest_A": 1.91, "within_2.42_A": {"for_each_atom": 1.4, "mean_A": 2.07}}}, "the_leads'_atoms_within_its_range_of_heights": {"Cu": {"atoms": 10, "mean_bader_charge_e": -0.03}}, "the_leads'_atoms_that_it_touches_beyond_that_range": {"W": {"atoms": 7, "mean_bader_charge_e": 0.45}, "Cu": {"atoms": 3, "mean_bader_charge_e": 0.25}}}, "the leads' deeper relaxed planes": {"lower W": {"W": {"atoms": 28, "mean_bader_charge_e": 0.02}}, "upper Cu": {"Cu": {"atoms": 33, "mean_bader_charge_e": 0.0}}}, "net_bader_charge_e_per_nm2": {"F": -5.0}}, "notes": ["From the bottom up, the repeat's layers of atoms around the F are 14 W / 13 W / 10 Cu + 6 F (over 1.1 Å) / 1 F / 18 Cu / 18 Cu, with 2.2, 2.0, 1.1, 1.2 and 2.1 Å between their mean heights. The plane there that the fewest bonds between the leads' atoms cross has 84% as many as in the lower crystal, counting a bond as fading from 2.82 to 3.15 Å.", "On parting, 1 Cu of the leads moved by over 1 Å (up to 1.0), and the work includes whatever that rebuilding gains."], "structure": {"about": "The relaxed slab. Its first 28 atoms and its next 36 are perfect crystal, which the lower and the upper lead continue.", "cell_A": [[8.8612, 0.0, 0.0], [-2.2153, 11.2349, 0.0], [0.0, 0.0, 33.0]], "atoms_A": [["W", 6.646, 4.815, 8.741], ["W", 0.0, 3.21, 8.741], ["W", 2.215, 1.605, 8.741], ["W", 4.431, 0.0, 8.741], ["W", 4.431, 9.63, 8.741], ["W", 6.646, 8.025, 8.741], ["W", 0.0, 6.42, 8.741], ["W", 2.215, 4.815, 8.741], ["W", 4.431, 3.21, 8.741], ["W", 6.646, 1.605, 8.741], ["W", 0.0, 0.0, 8.741], ["W", 0.0, 9.63, 8.741], ["W", 2.215, 8.025, 8.741], ["W", 4.431, 6.42, 8.741], ["W", 6.646, 3.21, 6.5], ["W", 0.0, 1.605, 6.5], ["W", 2.215, 0.0, 6.5], ["W", 2.215, 9.63, 6.5], ["W", 4.431, 8.025, 6.5], ["W", 6.646, 6.42, 6.5], ["W", 0.0, 4.815, 6.5], ["W", 2.215, 3.21, 6.5], ["W", 4.431, 1.605, 6.5], ["W", 6.646, 0.0, 6.5], ["W", 6.646, 9.63, 6.5], ["W", 0.0, 8.025, 6.5], ["W", 2.215, 6.42, 6.5], ["W", 4.431, 4.815, 6.5], ["Cu", 4.019, 3.396, 23.833], ["Cu", 1.804, 4.645, 23.833], ["Cu", -0.412, 5.893, 23.833], ["Cu", 6.234, 7.141, 23.833], ["Cu", 4.019, 8.39, 23.833], ["Cu", 1.804, 9.638, 23.833], ["Cu", -0.412, 10.886, 23.833], ["Cu", 8.45, 0.9, 23.833], ["Cu", 6.234, 2.148, 23.833], ["Cu", 6.234, 4.645, 23.833], ["Cu", 4.019, 5.893, 23.833], ["Cu", 1.804, 7.141, 23.833], ["Cu", -0.412, 8.39, 23.833], ["Cu", 6.234, 9.638, 23.833], ["Cu", 4.019, 10.886, 23.833], ["Cu", 4.019, 0.9, 23.833], ["Cu", 1.804, 2.148, 23.833], ["Cu", -0.412, 3.396, 23.833], ["Cu", 5.467, 3.396, 25.898], ["Cu", 3.252, 4.645, 25.898], ["Cu", 1.037, 5.893, 25.898], ["Cu", -1.179, 7.141, 25.898], ["Cu", 5.467, 8.39, 25.898], ["Cu", 3.252, 9.638, 25.898], ["Cu", 1.037, 10.886, 25.898], ["Cu", 1.037, 0.9, 25.898], ["Cu", 7.683, 2.148, 25.898], ["Cu", 7.683, 4.645, 25.898], ["Cu", 5.467, 5.893, 25.898], ["Cu", 3.252, 7.141, 25.898], ["Cu", 1.037, 8.39, 25.898], ["Cu", -1.179, 9.638, 25.898], ["Cu", 5.467, 10.886, 25.898], ["Cu", 5.467, 0.9, 25.898], ["Cu", 3.252, 2.148, 25.898], ["Cu", 1.037, 3.396, 25.898], ["W", 0.076, 7.959, 15.468], ["W", 2.244, 6.415, 15.423], ["W", 4.461, 4.788, 15.404], ["W", 6.678, 3.237, 15.399], ["W", 0.008, 1.668, 15.434], ["W", 2.288, 0.064, 15.473], ["W", 2.217, 9.632, 15.486], ["W", 4.415, 7.914, 15.429], ["W", 6.647, 6.359, 15.436], ["W", -0.004, 4.799, 15.398], ["W", 2.209, 3.229, 15.401], ["W", 4.45, 1.61, 15.424], ["W", 6.628, 0.114, 15.427], ["W", 6.662, 8.025, 13.267], ["W", 0.01, 6.413, 13.213], ["W", 2.218, 4.825, 13.192], ["W", 4.437, 3.208, 13.193], ["W", 6.645, 1.601, 13.208], ["W", 0.021, 0.0, 13.267], ["W", -0.014, 9.631, 13.285], ["W", 2.219, 8.038, 13.221], ["W", 4.432, 6.42, 13.207], ["W", 6.653, 4.805, 13.191], ["W", 0.005, 3.213, 13.19], ["W", 2.225, 1.618, 13.21], ["W", 4.43, -0.01, 13.221], ["W", 4.457, 9.629, 13.274], ["W", 6.649, 6.432, 10.992], ["W", -0.002, 4.818, 10.971], ["W", 2.217, 3.207, 10.975], ["W", 4.429, 1.601, 10.973], ["W", 6.646, -0.007, 10.992], ["W", 6.65, 9.631, 11.01], ["W", 0.002, 8.032, 10.992], ["W", 2.213, 6.425, 10.974], ["W", 4.43, 4.82, 10.97], ["W", 6.644, 3.209, 10.967], ["W", 0.0, 1.594, 10.991], ["W", 2.217, -0.005, 10.989], ["W", 2.213, 9.63, 11.001], ["W", 4.43, 8.033, 10.99], ["Cu", 1.992, 7.356, 17.765], ["Cu", 6.297, 2.015, 17.644], ["Cu", -0.301, 3.313, 17.553], ["Cu", 4.085, 5.998, 17.651], ["Cu", 1.931, 2.022, 17.616], ["Cu", 4.127, 3.309, 17.537], ["Cu", 1.908, 4.729, 17.529], ["Cu", -0.282, 6.019, 17.611], ["Cu", 6.349, 4.703, 17.56], ["Cu", 4.188, 0.676, 17.764], ["Cu", 1.157, 3.385, 19.616], ["Cu", 7.8, 4.651, 19.62], ["Cu", 5.573, 5.858, 19.674], ["Cu", 3.341, 7.13, 19.764], ["Cu", 1.107, 8.362, 19.839], ["Cu", -1.02, 9.628, 19.75], ["Cu", 5.486, 10.976, 19.734], ["Cu", 5.555, 0.893, 19.759], ["Cu", 3.357, 2.119, 19.672], ["Cu", 3.37, 4.622, 19.649], ["Cu", 1.147, 5.899, 19.67], ["Cu", -1.087, 7.097, 19.763], ["Cu", 5.485, 8.286, 19.735], ["Cu", 3.283, 9.63, 19.769], ["Cu", 1.106, 10.891, 19.837], ["Cu", 1.126, 0.925, 19.76], ["Cu", 7.79, 2.17, 19.675], ["Cu", 5.583, 3.387, 19.653], ["Cu", 2.574, 3.397, 21.739], ["Cu", 0.36, 4.624, 21.733], ["Cu", 7.0, 5.862, 21.771], ["Cu", 4.8, 7.115, 21.77], ["Cu", 2.585, 8.374, 21.814], ["Cu", 0.335, 9.629, 21.805], ["Cu", -1.862, 10.885, 21.777], ["Cu", 7.015, 0.907, 21.773], ["Cu", 4.783, 2.162, 21.779], ["Cu", 4.786, 4.625, 21.758], ["Cu", 2.569, 5.863, 21.778], ["Cu", 0.354, 7.107, 21.807], ["Cu", 6.999, 8.373, 21.774], ["Cu", 4.793, 9.629, 21.774], ["Cu", 2.585, 10.886, 21.813], ["Cu", 2.568, 0.918, 21.805], ["Cu", 0.355, 2.161, 21.772], ["Cu", 7.004, 3.403, 21.753], ["F", 4.109, 9.631, 16.697], ["F", 1.784, 9.615, 17.485], ["F", 5.943, 7.836, 16.759], ["F", -0.55, 8.394, 17.23], ["F", 6.26, 9.63, 18.501], ["F", 8.153, 0.196, 16.76], ["F", -0.555, 10.832, 17.221]]}, "run_times": ["r²SCAN relaxation of a bulk crystal, in our DFT code, 2 runs (1 atoms): 6 s each on 8 vCPUs (AMD EPYC).", "r²SCAN relaxation of the bulk crystals on their common plane lattice, in our DFT code (1 atoms): 59 s on 16 vCPUs (AMD EPYC).", "search for the stack's forms with the learned potentials PET-MAD-XS and PET-MAD, 7 runs (158 to 160 atoms): 2,000 to 8,611 s each on 16 vCPUs (AMD EPYC, Intel Xeon).", "r²SCAN relaxation of the stack, in our DFT code, 12 runs (157 to 160 atoms): 51 to 106 s each on one H100.", "r²SCAN single point of a strained bulk crystal, in our DFT code, 2 runs (1 atoms): 45 to 63 s each on 16 vCPUs (AMD EPYC, Intel Xeon).", "r²SCAN single point, in our DFT code, 4 runs (86 to 158 atoms): 57 to 130 s each on one H100.", "search for the weakest cut with the learned potentials PET-MAD-XS and PET-MAD, 2 runs (158 atoms): 254 to 398 s each on 16 vCPUs (AMD EPYC).", "r²SCAN relaxation of one of the parted halves, in our DFT code, 12 runs (72 to 86 atoms): 108 to 685 s each on 16 vCPUs (AMD EPYC, AMD EPYC 9755, Intel Xeon, Intel Xeon 6975P-C).", "r²SCAN single point, in our DFT code, in which at least one calculation stopped for want of memory: 987 s on 16 vCPUs (Intel Xeon).", "PBEsol relaxation of a bulk crystal, in our DFT code, 2 runs (1 atoms): 5 s each on 8 vCPUs (AMD EPYC).", "PBEsol single point, in our DFT code, in which at least one calculation stopped for want of memory: 166 s on 16 vCPUs (AMD EPYC).", "PBEsol single point, in our DFT code, 2 runs (86 to 158 atoms): 39 to 66 s each on one H100.", "RPBE relaxation of a bulk crystal, in our DFT code, 2 runs (1 atoms): 5 s each on 8 vCPUs (AMD EPYC).", "RPBE single point, in our DFT code, in which at least one calculation stopped for want of memory: 203 s on 16 vCPUs (AMD EPYC).", "RPBE single point, in our DFT code, 2 runs (86 to 158 atoms): 37 to 68 s each on one H100.", "r²SCAN single point, in our DFT code (72 atoms): 1,620 s on 16 vCPUs (AMD EPYC).", "PBEsol single point, in our DFT code (72 atoms): 679 s on 16 vCPUs (AMD EPYC 9R45).", "RPBE single point, in our DFT code (72 atoms): 740 s on 16 vCPUs (AMD EPYC).", "r²SCAN transmission in our DFT code, 3 runs (318 atoms): 270 to 343 s each on one H100.", "PBEsol transmission in our DFT code (318 atoms): 218 s on one H100.", "LAK transmission in our DFT code (318 atoms): 248 s on one H100.", "transmission in our DFT code, with no result as it ran out of memory: 219 s on one H100.", "PBEsol+SOC transmission in our DFT code, in which at least one calculation stopped for want of memory: 4 s on 32 vCPUs (Intel Xeon).", "PBEsol+SOC transmission in our DFT code (318 atoms): 2,148 s on one H100."]}